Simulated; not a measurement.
{"fragment": "CH3CHNCH3", "formula": "C3H7N", "face": "ScSi(010)", "about": "Part of a network of reactions for the thermal atomic layer deposition of ScSi on itself. The slab was cut from the crystal at rev-vdW-DF2's lattice (a = 3.975, b = 9.870, c = 3.658 Å), and is 7.6 Å thick, with its lowest 50% of atoms held and Sc and Si outermost. In rev-vdW-DF2 it had the lowest surface energy of 26 endings of 9 low-index faces that aren't polar, each in its smallest cell, at chemical potentials midway between those of the film's equilibria with its two neighbouring solids. In rev-vdW-DF2's tests of this slab with Cl, CO and an adatom, a finer k-mesh than the energies' moved an energy of adsorption by up to 0.01 eV (0.6%), a wider cell (where the site was the same) by 0.007 eV (0.3%), and more held layers by 0.02 eV (1.1%), where the percentages are of those energies' mean size. Its low work function can bring the program's warning of density in the vacuum, but 7.5 Å more vacuum moved the energies of HN(CH₃)₂, CH₃ and Br by at most 0.001 eV (0.1% of their binding).", "method": "Plane-wave PAW DFT. rev-vdW-DF2 made the structures and vibrations, from starts that learned potentials proposed, and r²SCAN+rVV10, optB88-vdW and RPBE are single points on those structures. optB88-vdW is close kin to rev-vdW-DF2, so their agreement shows little, and RPBE has no dispersion, so it binds large fragments too weakly. A star marks what is adsorbed. Each fragment is alone in its cell on a clean face, where a film that grows is crowded and rough. Energies are electronic, with no zero-point energy unless they say so. The slab is Sc32Si32, with its lowest 32 atoms held, in a cell of 1.16 nm² by 25 Å, with a dipole correction. Its k-mesh is 2×2 shifted for structures and 3×3 for energies, which are extrapolated from a Gaussian smearing of 0.2 eV. Each energy had a search for lower electronic states. rev-vdW-DF2's also tested for a magnet, and the other methods have spin only where it found one. Free molecules and solids were relaxed in rev-vdW-DF2 too, in cells and meshes of their own, and each method has one cutoff for them and the slab. Atoms count as bonded within 1.22 times the sum of their covalent radii plus 0.1 Å, and hollows of different stacking aren't told apart. Wavenumbers are with the slab held still, so by the reduced mass the stretch of a bond to one of its atoms is too low, by up to about half where that atom is much the lighter.", "search": "The learned potential PET-MAD relaxed 112 starts, which were made by docking it at random sites. It then tried 64 changes to the lowest. Another learned potential relaxed 144 more starts. DFT relaxed 5 of the proposed structures.", "known_errors": ["Against 9 binding energies of H, O and small molecules on Ru, Rh and Ir, derived from measurements, the mean absolute error was 0.33 eV (29% of the mean size) in rev-vdW-DF2, 0.49 (43%) in r²SCAN+rVV10, 0.33 (29%) in optB88-vdW and 0.29 (25%) in RPBE. In rev-vdW-DF2, all of them were too strong. RPBE's error is mostly that of NH₃ and two alkanes, which it binds too weakly or not at all. In rev-vdW-DF2, 7 differences between them of over 0.2 eV (0.61 on average) were 25% off, and 100% had the right sign. So rev-vdW-DF2 missed our pass mark (0.2 eV and 25%, with differences under 50% off and 85% right in sign). Trends between faces are barely tested. No measured case had a halogen, a precursor or a large ligand, or was on Mo or a compound.", "A random 75 early fragments were searched again, about three times as hard and from another seed. In rev-vdW-DF2 that found a state over 0.1 eV lower (3% of a mean formation energy) in 6 of them, by at most 0.8 eV. The larger ones among them had had about 50 to 65 starts on PET-MAD, where later ones have 112."], "adsorption_energy_eV": {"reaction": "CH3CHNCH3(g) → CH3CHNCH3*", "rev-vdW-DF2": -1.56, "r²SCAN+rVV10": -1.66, "optB88-vdW": -1.66, "RPBE": -0.68, "range": "0.98 eV, 71% of their mean size (0.10 eV without RPBE)", "signs": "agree"}, "formation_energy_eV": {"reaction": "3 CH4(g) + NH3(g) → CH3CHNCH3* + 4 H2(g)", "rev-vdW-DF2": 1.89, "r²SCAN+rVV10": 2.25, "optB88-vdW": 1.75, "RPBE": 3.12, "range": "1.37 eV, 61% of their mean size (0.50 eV without RPBE)", "signs": "agree"}, "desorption": {"about": "Whole, by detailed balance with an ideal gas, assuming that every collision sticks with no barrier, on 15 sites a nm². It may react sooner. The adsorbate's atoms vibrate harmonically on a rigid slab, with imaginary modes and those under 50 cm⁻¹ raised to that, which understates the entropy of what is loosely bound.", "°C": [200, 300, 400], "rev-vdW-DF2_zero_point_change_on_adsorbing_eV": -0.03, "free_energy_of_adsorption_at_10_Pa_eV": {"rev-vdW-DF2": [-0.3, -0.03, 0.23], "r²SCAN+rVV10": [-0.39, -0.13, 0.14], "optB88-vdW": [-0.39, -0.13, 0.14], "RPBE": [0.58, 0.85, 1.11]}, "log10_rate_constant_per_s": {"rev-vdW-DF2": [0.9, 3.7, 5.7], "r²SCAN+rVV10": [-0.2, 2.9, 5.0], "optB88-vdW": [-0.2, 2.9, 5.0], "RPBE": [10.2, 11.5, 12.3], "range": [10.4, 8.6, 7.3], "range_without_RPBE": [1.1, 0.8, 0.7]}}, "in_rev-vdW-DF2": {"bonded": "C to 1 Sc; C to 2 Sc; N to 1 Sc", "bonds_to_the_slab_Å": {"C1–Sc(s)": [2.8], "C5–Sc(s)": [2.28, 2.47], "N7–Sc(s)": [2.0]}, "own_bonds_Å": {"C1–C5": 1.53, "C5–H6": 1.15, "C5–N7": 1.42, "N7–C8": 1.44}, "bader_charge_e": -1.11, "bader_charges_e": {"C1": -0.03, "C5": -0.02, "N7": -1.17, "C8": 0.37}, "work_function_eV": {"clean": 2.93, "with_it": 3.23}, "d_band_centre_of_the_bonded_atoms_when_clean_eV": 1.38, "largest_move_of_a_slab_atom_Å": 0.39, "wavenumbers_cm-1": "49 106 122 162 192 206 237 266 335 382 544 786 856 990 1029 1041 1080 1145 1193 1258 1346 1380 1390 1422 1441 1452 2477 2751 2836 2876 2909 2964 2969", "poses_and_their_eV_above_it_on_the_structures_mesh": [["C to 1 Sc; C to 2 Sc; N to 1 Sc", 0.0], ["C to 1 Sc; C to 2 Sc; H to 1 Sc; N to 1 Sc", 0.13], ["C to 1 Sc (×2); N to 2 Sc", 0.26], ["C to 1 Sc (×3); N to 2 Sc", 0.29], ["C to 1 Sc; N to 1 Sc", 0.32]], "structure_Å": "C1 0.00 0.00 2.73; H2 1.07 -0.25 2.72; H3 -0.34 0.04 3.78; H4 -0.54 -0.88 2.30; C5 -0.27 1.30 1.97; H6 -1.38 1.53 2.06; N7 0.55 2.41 2.25; C8 0.66 2.88 3.61; H9 1.05 2.11 4.30; H10 -0.33 3.19 4.01; H11 1.33 3.75 3.66; Sc(s) -1.16 0.18 0.20; Sc(s) 1.04 2.58 0.32"}, "run_times": ["a search for a fragment's poses with the learned potential PET-MAD (75 atoms): 458 s on 16 vCPUs (AMD EPYC).", "relaxations with a learned potential, and not DFT (75 atoms): 33 s on one shared H100.", "rev-vdW-DF2 relaxation of a slab, 6 runs (64 to 75 atoms): 66 to 217 s each on 16 vCPUs (AMD EPYC, Intel Xeon).", "rev-vdW-DF2 single point on a slab, with a search for lower electronic states, 3 runs (64 to 75 atoms): 26 to 258 s each on 16 vCPUs (AMD EPYC, Intel Xeon).", "r²SCAN+rVV10 single point on a slab, with a search for lower electronic states, 2 runs (64 to 75 atoms): 99 to 441 s each on 16 vCPUs (AMD EPYC, Intel Xeon).", "optB88-vdW single point on a slab, with a search for lower electronic states, 2 runs (64 to 75 atoms): 34 to 47 s each on 16 vCPUs (AMD EPYC).", "RPBE single point on a slab, with a search for lower electronic states, 2 runs (64 to 75 atoms): 48 to 55 s each on 16 vCPUs (AMD EPYC, Intel Xeon).", "rev-vdW-DF2 force constants of an adsorbate by finite differences in the DFT code, 2 runs (75 atoms): 367 to 982 s each on 16 vCPUs (AMD EPYC, Intel Xeon)."]}